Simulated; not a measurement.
{"formula": "AgBi2O3F", "space_group": "P2_1/m", "property": "spin–orbit splittings at the band edges", "method": {"name": "r²SCAN with spin–orbit coupling", "program": "dft", "known_error": "In our tests on 11 semiconductors with no atom heavier than tellurium, r²SCAN's split-off energies were typically 5% under the measured ones (in Carrier and Wei, arXiv:cond-mat/0403409), while its gaps are usually too narrow, and its spin splittings have had only one test against measurement (Sakano et al., arXiv:1205.3005)."}, "notes": ["The bands, and so the gap, were made self-consistent with spin–orbit coupling, with no atom moved.", "The crystal has an inversion, which with time reversal keeps every level twofold, so no band's spins are split.", "Coordinates of k are in the reciprocal axes of the conventional cell.", "The remaining notes are on the crystal's structure and ground state.", "r²SCAN+rVV10 puts Cu's and Ag's filled d levels too high, so such a compound's gap is typically 0.8 to 1.5 eV too narrow, and can close.", "With spin–orbit coupling a gap in r²SCAN+rVV10 is usually too narrow, so it needn't be nearer the real one than the gap without."], "structure": {"cell": {"a": 7.61, "b": 3.542, "c": 8.478, "beta": 100.89}, "sites": [["Ag", "2e", 0.0587, 0.25, 0.3776], ["Bi", "2e", 0.1947, 0.25, 0.9851], ["Bi", "2e", 0.5783, 0.25, 0.3243], ["O", "2e", 0.3146, 0.25, 0.5308], ["O", "2e", 0.8053, 0.25, 0.2111], ["O", "2e", 0.9161, 0.25, 0.8816], ["F", "2e", 0.5188, 0.25, 0.8729]], "relaxed_in": "r²SCAN+rVV10", "starting_structure": "a calculated one from the Open Quantum Materials Database"}, "values": {"r²SCAN_gap_without_the_coupling_eV": 1.74, "r²SCAN_gap_with_the_coupling_eV": 1.55, "valence_top_at": "zone-boundary point k = (0.5, 0, 0)", "conduction_bottom_at": "zone-boundary point k = (0.5, 0, −0.5)", "valence_spin_splitting_meV": 0, "valence_spin_splitting_coefficient_α_eV_Å": 0, "conduction_spin_splitting_meV": 0, "conduction_spin_splitting_coefficient_α_eV_Å": 0}, "ground_state": {"method": "r²SCAN+rVV10", "program": "dft", "energy_above_hull_meV_per_atom": 50, "magnetic_order": "none"}, "notes_on_the_results": {"notes": ["Without the coupling, neither edge is a threefold level that lies clear of the other bands, so no split-off energy is given."]}, "run_times": {"this_property": ["r²SCAN single point, 2 runs (14 atoms): 10 s (48 k-points) and 20 s (180 k-points) on 4 vCPUs (AMD EPYC).", "r²SCAN single point with band energies (14 atoms, 48 k-points, bands at 109 k-points): 19 s on 16 vCPUs (AMD EPYC).", "r²SCAN single point with band energies, 2 runs (14 atoms, 48 k-points): 12 s (bands at 20 k-points) and 19 s (bands at 50 k-points) on 4 vCPUs (AMD EPYC).", "r²SCAN+SOC single point with band energies (14 atoms, 48 k-points, with a search for the band edges over many further k-points): 16 s on 16 vCPUs (AMD EPYC).", "Together these used 13 vCPU-minutes."]}}